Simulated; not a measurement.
{"formula": "Co2FeRhSe6", "space_group": "R3", "property": "relaxed structure and formation energy", "method": {"name": "r²SCAN", "program": "dft", "known_error": "On magnetic metals in our tests, it missed measured formation enthalpies by 0.08 eV per atom and volumes by 2% on average. Its competing phases and elements may have used any of our builds. Put on one zero, their energies agreed within 0.13 meV per atom in nine of ten, but about one magnetic run in fifty ended in another state."}, "notes": ["A learned potential took the relaxation's first steps, and DFT finished it. No distortion of lower symmetry was looked for, except any that an order of spins or orbitals brings, so the crystal may be unstable against one.", "The hull is built from a list of measured and predicted phases of these elements, in the same method. Most of those were relaxed by a learned potential and then loosely by DFT, which in a few left the potential's cell as it was.", "In our tests the cohesive energies of 22 transition metals missed by 0.4 eV per atom on average, and a compound carries its elements' errors in proportion.", "The states at the Fermi level are averaged over about 0.1 eV.", "A label such as Co1 counts that element's sites, in the structure's order.", "Our list of phases has no other structure of this formula, so none was compared.", "Without a U, r²SCAN can turn an insulating sulfide or selenide with moments into a metal, as r²SCAN did GaV₄S₈ in our tests, though most such metals had no gap in HSE06 either.", "r²SCAN can give a metal moments that are too large, or that the real one lacks, and can choose the wrong order."], "values": {"formation_energy_eV_per_atom": -0.308, "energy_above_hull_meV_per_atom": 105, "cohesive_energy_eV_per_atom": 3.78, "band_gap_eV": 0.0, "states_at_fermi_level_per_eV_per_atom": 0.25, "unenhanced_sommerfeld_coefficient_mJ_per_K2_per_mol_of_atoms": 0.59, "density_g_per_cm3": 7.17, "volume_Å3_per_atom": 17.37, "magnetic_order": "ferrimagnetic", "kind_of_order_is_decided_in_this_method": true, "net_moment_μB_per_formula_unit": 0.84, "dimensions_of_bonding": 3, "is_polar": true, "nearest_neighbours_Å": {"Co–Se": 2.35, "Fe–Se": 2.41, "Rh–Se": 2.45}, "neighbours": {"Co1": "6 Se (3 at 2.35 and 3 at 2.45 Å) [CoSe₆ octahedron, angles 84 to 101°]", "Co2": "6 Se (3 at 2.38 and 3 at 2.44 Å) [CoSe₆ octahedron, angles 83 to 99°]", "Fe": "6 Se at 2.41 Å [FeSe₆ octahedron, angles 84 to 102°]", "Rh": "6 Se (3 at 2.45 and 3 at 2.50 Å) [RhSe₆ octahedron, angles 83 to 102°]", "Se1": "2 Co at 2.38 and 2.45 Å, 1 Fe at 2.41 Å and 1 Rh at 2.50 Å", "Se2": "2 Co at 2.35 and 2.44 Å, 1 Fe at 2.41 Å and 1 Rh at 2.45 Å"}, "shortest_distances_of_other_pairs_Å": {"Co–Fe": 3.1, "Co–Rh": 3.15}, "lowest_mixture_of_other_formulas": [{"formula": "Co3Se4", "space_group": "Fd-3m", "share_of_atoms": 0.438, "formation_energy_eV_per_atom": -0.339, "structure_is_from": "the Materials Project"}, {"formula": "RhSe2", "space_group": "Pnma", "share_of_atoms": 0.3, "formation_energy_eV_per_atom": -0.517, "structure_is_from": "the Materials Project"}, {"formula": "Fe4Se5", "space_group": "P4/n", "share_of_atoms": 0.225, "formation_energy_eV_per_atom": -0.429, "structure_is_from": "our own calculations"}, {"formula": "CoSe2", "space_group": "Pnnm", "share_of_atoms": 0.037, "formation_energy_eV_per_atom": -0.335, "structure_is_from": "the Materials Project"}], "energy_above_that_mixture_meV_per_atom": 105}, "structure": {"cell": {"a": 6.144, "c": 15.938}, "sites": [["Co", "3a", 0, 0, 0], ["Co", "3a", 0, 0, 0.5008], ["Fe", "3a", 0, 0, 0.6953], ["Rh", "3a", 0, 0, 0.1976], ["Se", "9b", 0.0071, 0.3141, 0.0963], ["Se", "9b", 0.0115, 0.7022, 0.5995]], "relaxed_in": "r²SCAN", "before_relaxation": {"source": "a calculated one from the Alexandria database", "space_group": "R3", "cell": {"a": 6.142, "c": 15.88}, "sites": [["Co", "3a", 0, 0, 0], ["Co", "3a", 0, 0, 0.4952], ["Fe", "3a", 0, 0, 0.7006], ["Rh", "3a", 0, 0, 0.1985], ["Se", "9b", 0.0019, 0.3163, 0.096], ["Se", "9b", 0.0133, 0.708, 0.6001]]}}, "notes_on_the_results": {"notes": ["Through its 6 Se, Co1 shares a face with 1 Rh, edges with 3 Fe, and corners with 6 Co (Co–Se–Co 134 to 135°) and 3 Rh. Through its 6 Se, Co2 shares a face with 1 Fe, edges with 3 Rh, and corners with 6 Co (Co–Se–Co 134 to 135°) and 3 Fe. Through its 6 Se, Fe shares a face with 1 Co, edges with 3 Co, and corners with 3 Co and 6 Rh. Through its 6 Se, Rh shares a face with 1 Co, edges with 3 Co, and corners with 3 Co and 6 Fe.", "The formation energy is relative to ferromagnetic fcc Co (lower in r²SCAN than its usual form), ferromagnetic bcc Fe, fcc Rh and trigonal Se.", "It has no gap, as the valence and conduction bands overlap, by at least 0.61 eV."]}, "run_times": {"relaxation_and_ground_state": ["The learned potential PET-OMat, first guess at the structure, which DFT may not use (10 atoms): 8 s on 4 vCPUs (Intel Xeon).", "r²SCAN single point (10 atoms, 4×4×4 k-mesh, spin-polarised): 5.4 min on 4 vCPUs (Intel Xeon).", "r²SCAN single point, 2 runs (20 atoms, 108 k-points, spin-polarised, light settings): 62 s to 2.6 min each on 16 vCPUs.", "r²SCAN single point (20 atoms, 108 k-points, spin-polarised, light settings): 2.0 min on 32 vCPUs (AMD EPYC).", "r²SCAN relaxation, 4 runs (spin-polarised): from 38 s (10 atoms, 6×6×6 k-mesh, 12 steps) to 2.9 min (20 atoms, 256 k-points, 4 steps) on 16 vCPUs, summing to 5.0 min.", "r²SCAN single point, 14 runs (10 atoms, light settings): from 17 s (6×6×6 k-mesh) to 80 s (196 k-points, spin-polarised) on 4 vCPUs (Intel Xeon), summing to 12 min.", "r²SCAN single point, 15 runs (spin-polarised): from 17 s (10 atoms, 6×6×6 k-mesh, light settings) to 4.9 min (20 atoms, 256 k-points) on 16 vCPUs, summing to 27 min.", "r²SCAN single point with band energies, 3 runs (10 atoms, 8×8×8 k-mesh, spin-polarised): from 19 s (bands at 15 k-points) to 50 s (bands at 246 k-points) on 16 vCPUs (AMD EPYC), summing to 89 s.", "Together these used 12 vCPU-hours."]}}